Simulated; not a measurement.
{"formula": "Ta3Te2", "space_group": "I4/mmm", "property": "orbital make-up of the electronic states", "method": {"name": "r²SCAN+rVV10, with Löwdin's projections of the states", "program": "our DFT code", "known_error": "In our tests on 61 crystals, our DFT code and VASP agreed within 0.05 eV on a centre and 1 point on a share nine times in ten, but another choice of orbitals often changes a share by 10 to 60% of itself, and typically moves a centre by 0.1 eV, or by 0.3 for an early metal's d and 0.7 for a metal's p."}, "notes": ["Our DFT code projects the states on free atoms' orbitals, made orthogonal by Löwdin's method, and our own script averages over energy, so counts and shares are approximate.", "A shell's centre is the mean energy of the middle 80% of its filled states, over all its element's atoms, and its marks are the means around their 10% and 90% points. Its count includes its share of the bonds, so a formally empty shell has one too.", "Energies are from the Fermi level, and states are counted down to −17 eV. A shell may have gaps between its marks, so its centre is a mean and needn't be a level. Weight in a distant band can pull a mark far out, and the centre too.", "Densities of states are of both spins, and are converged to about 5%, except beside narrow peaks and in dips. Those at the Fermi level are averaged over about 0.1 eV, so beside a steep edge they take in its tail.", "The rest of the states lies in shells that aren't named, such as most elements' outer s, or in no orbital, as between the atoms. Most metals' empty p shells aren't projected on, so their neighbours' counts and shares take in part of that weight.", "These states are calculated without spin–orbit coupling, which would split Ta 5d and Te 5p."], "structure": {"cell": {"a": 3.475, "c": 18.498}, "sites": [["Ta", "2a", 0, 0, 0], ["Ta", "4e", 0, 0, 0.4196], ["Te", "4e", 0, 0, 0.1625]], "relaxed_in": "r²SCAN+rVV10", "starting_structure": "a calculated one from the Alexandria database"}, "values": {"filled_shells": {"Ta 5d": {"electrons_per_atom": 4.1, "centre_eV": -2.71, "lower_mark_eV": -5.8, "upper_mark_eV": -0.7}, "Te 5s": {"electrons_per_atom": 1.8, "centre_eV": -12.34, "lower_mark_eV": -13.6, "upper_mark_eV": -6.7}, "Te 5p": {"electrons_per_atom": 4.2, "centre_eV": -4.27, "lower_mark_eV": -6.6, "upper_mark_eV": -1.8}}, "states_at_the_fermi_level_per_eV_per_atom": 0.45, "mean_states_per_eV_per_atom_in_ranges_from_the_fermi_level": {"−1.5 to 0 eV": 0.45, "−0.3 to 0 eV": 0.41, "0 to 0.3 eV": 0.54, "0 to 1.5 eV": 0.61}, "shares_at_the_fermi_level_percent": {"Ta 5d": 76, "Te 5p": 15, "Te 5s": 1, "the rest": 8}, "states_at_the_fermi_level_per_eV_per_atom_of_its_element": {"Ta 5d": 0.57, "Te 5s": 0.014, "Te 5p": 0.17}}, "ground_state": {"method": "r²SCAN+rVV10", "program": "our DFT code", "energy_above_hull_meV_per_atom": 16, "magnetic_order": "none"}, "notes_on_the_results": {"notes": ["Within 1.5 eV of the Fermi level the density of states, per eV and atom and averaged over about 0.1 eV, is highest (0.88) at +0.55 eV. Within 1.5 eV of the Fermi level it is lowest (0.28) at −0.90 eV."]}, "run_times": {"this_property": ["Our DFT code, r²SCAN+rVV10 single point with density of states (5 atoms, 10×10×10 k-mesh, 19×19×19 k-mesh for the density of states): 12 s on 16 vCPUs (AMD EPYC)."]}}